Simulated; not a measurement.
{"formula": "Rb2EuF6", "space_group": "P-3m1", "property": "band gap", "method": {"name": "HSE06, without phonons or spin–orbit coupling", "program": "dft", "known_error": "We have no test on trivalent europium, whose empty 4f level may set the gap, and in our tests on three chalcogenides of divalent europium, whose gaps start from 4f levels, HSE06 was 1 to 1.5 eV narrower than the measured gap."}, "notes": ["The least direct gap is taken within one spin.", "HSE06 with spin–orbit coupling isn't set up here for magnets.", "Spin–orbit coupling, which is left out, splits a partly filled f shell, and may change this gap markedly.", "The remaining notes are on the crystal's structure and ground state.", "r²SCAN puts Eu's filled 4f levels too high, which narrows the gap of a compound of divalent Eu or closes it, and its volume can be 5% too small. It also binds trivalent Eu too weakly, by about 0.6 eV for each Eu atom beyond its usual error, in our test against measurement.", "r²SCAN can choose the wrong magnetic order, or give one to a crystal that really has none."], "caution": "The crystal's structure or ground state is in some doubt; see the notes after the results.", "values": {"band_gap_eV": 1.97, "gap_type": "indirect", "valence_top_at": "A", "conduction_bottom_at": "M", "least_direct_gap_eV": 2.02, "least_direct_gap_at": "A", "band_gap_with_spin_orbit_eV": null}, "structure": {"cell": {"a": 6.323, "c": 4.665}, "sites": [["Rb", "2d", "1/3", "2/3", 0.2879], ["Eu", "1a", 0, 0, 0], ["F", "6i", 0.167, 0.833, 0.7656]], "relaxed_in": "r²SCAN", "starting_structure": "a calculated one from the Alexandria database"}, "ground_state": {"method": "r²SCAN", "program": "dft", "energy_above_hull_meV_per_atom": 20, "band_gap_eV": 0.54, "magnetic_order": "ferromagnetic", "kind_of_order_is_decided_in_this_method": false}, "notes_on_the_results": {"notes": ["Both edges belong to the majority spin.", "The remaining notes are on the crystal's structure and ground state.", "The crystal lies 20 meV per atom above another structure of this formula, one built by analogy with a form of Rb₂TbF₆, in space group C2/c.", "Its Eu has a moment of about 6 μB, which marks it as trivalent, or nearly so. The real trivalent ion has no moment in its ground state, since its orbital moment, which is left out here, cancels its spin. r²SCAN also puts its one empty majority-spin 4f level at or just above the Fermi level, which closes any real gap or makes it far too narrow.", "The magnetic order is undecided, since the lowest states are too close to rank with confidence.", "A distortion to a lower symmetry strains the crystal by up to 1.5% and shifts atoms by up to 0.05 Å, which is averaged out in the structure that is given."]}, "run_times": {"this_property": ["HSE06 single point with band energies (9 atoms, 50 k-points, bands at 5 k-points, spin-polarised): 28 s on 16 vCPUs (Intel Xeon)."]}}